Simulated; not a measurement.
{"material": "amorphous SiO₂/largely crystalline HfO₂ with an oxide layer of 75% Ge and 25% Ti", "family": "dipole layers between amorphous silica and largely crystalline hafnia", "design": {"dopant": "Ge", "codopant": "Ti", "share": 25}, "added_cations_1e14_per_cm2": {"Ge": 5.44, "Ti": 1.81}, "method": "Learned potentials made this structure. NEP89 quenched the two films, and PET-MAD relaxed them, and then, with every mass set to 25 u, melted the middle of the stack at 5000 K, held it at 3200 K for 4.5 ps, cooled it to 1400 K in 9 ps and then to 100 K, and relaxed it. r²SCAN at 500 eV (PAW, Γ point, dipole correction) then relaxed it for up to 12 steps, towards 0.12 eV/Å. Atoms tagged 0 stayed where the potentials put them, and those tagged 2 moved as one body. The undoped stacks' and crystalline oxides' values were calculated beforehand in the DFT code, with the same PAW files. A threshold shift is the vacuum step of a blank, which is the same stack with a layer of HfO₂, less this stack's.", "check_against_measurements": "This method missed its check: for six elements, differences between mean shifts were 0.32 V off, where 0.25 was allowed and predicting no change gives 0.44. That supports a large change's direction, and not its size. The other quantities are unchecked. No measured shift was compared for Ge. Measured with Ti alone, in other stacks: about +0.25 V for 1 nm of its oxide (Maeng et al., Applied Physics Letters 96, 082905, 2010).", "limits": "There is no silicon channel, gate metal or fixed charge, and the layer was put at the interface by hand. The potentials have no explicit long-range electrostatics. PET-MAD's energies favour large dipoles more than r²SCAN's do, so it probably exaggerates differences between layers. The slab's free faces can set its gap. The melt's height is fixed by an assumed volume for each oxide, which the added thickness mostly repeats.", "note": "This is one small glass. Its step scatters from glass to glass by 0.6 to 1.2 V, depending on the layer, so only the mean of many is a prediction. A state's shares are as the DFT code divides it among the atoms, and another division would give other shares.", "zero_of_the_shifts": "The blank only adds HfO₂ to HfO₂, which should shift nothing, yet its vacuum step lies 0.26 ± 0.05 V from that of the stack with no layer, for an unknown cause. So the zero of these shifts is unsure by about that much, and those from the blank were mostly more negative than the measured ones. This layer's mean shift is negative from the blank and positive from the stack with no layer, so the calculation doesn't show which way it moves a threshold.", "threshold_shift_of_all_cells_V": {"mean": -0.03, "standard_error": 0.064, "cells": 124, "mean_from_the_stack_with_no_layer": 0.237}, "r2SCAN": {"vacuum_step_hafnia_less_silica_eV": -1.551, "slab_gap_eV": 3.496, "highest_filled_state_shares": {"O": 0.94, "Si": 0.0, "Hf": 0.05, "Ti": 0.0, "Ge": 0.0}, "lowest_empty_state_shares": {"O": 0.21, "Si": 0.01, "Hf": 0.01, "Ti": 0.73, "Ge": 0.04}, "threshold_shift_V": -0.24, "largest_force_left_eV_per_angstrom": 0.116, "dopants": {"Ge": {"effective_coordination_number": 4.51, "oxygen_bond_angstrom": 1.805, "share_of_its_oxygens_on_Si": 0.16, "share_of_its_oxygens_on_Hf": 0.72}, "Ti": {"effective_coordination_number": 3.92, "oxygen_bond_angstrom": 1.824, "share_of_its_oxygens_on_Si": 0.43, "share_of_its_oxygens_on_Hf": 0.29}}, "Si_O_Si_bridges": 43, "oxygens_on_one_Si": 10, "O_O_bonds": 0}, "structure_from_the_learned_potentials": {"cell_angstrom": [10.5, 10.5, 29.0], "elements": "O O Si O Si O Si O O O O Si O Si O O Si O O O O O O Si O O O O Si O O O Si Si Si O O Si O O Si O Si O O Si Si O O Si O Si Si O Si Si O O O O O O O O O O O Si O O Si Si Hf O O Hf O Hf Hf O O O O O O Hf O Hf O O O O O Hf Hf O Hf Hf O O Hf Hf O O Hf Hf Hf O O Hf O Hf O O O O O O Hf Hf O O O Hf O Hf O O O O O O O O O O O O Hf O O O Hf Hf O Ti O Ge O O O O O O Ti Ge O O Ge Ge O Ge O O O Ge O O", "tags": "111000110001001010101111110011110111101001001100010100001011100110110101222222112212222211212222122111211211212111222212121211211121111121121121111111111111111111111111", "positions_angstrom": [[6.29, 1.981, 9.877], [3.239, 5.888, 9.724], [0.443, 6.374, 10.762], [10.055, 2.446, 8.862], [4.059, 4.326, 5.912], [10.076, 6.903, 7.703], [3.257, 6.5, 11.232], [5.503, 1.901, 12.405], [9.13, 8.247, 5.825], [6.52, 6.773, 7.666], [8.006, 0.011, 5.757], [4.488, 8.982, 10.34], [5.602, 4.932, 5.846], [1.937, 6.441, 5.604], [1.03, 7.454, 9.669], [5.473, 0.71, 6.494], [5.925, 5.894, 12.818], [7.048, 4.171, 7.898], [7.005, 6.954, 12.203], [9.766, 10.467, 7.61], [8.885, 0.318, 9.998], [5.462, 7.936, 9.635], [3.572, 9.697, 9.223], [2.963, 0.695, 9.281], [4.884, 4.0, 9.476], [9.672, 7.006, 11.55], [3.003, 5.303, 5.066], [2.064, 6.485, 7.229], [8.872, 0.217, 11.608], [7.327, 8.358, 15.621], [2.082, 3.543, 9.27], [6.566, 4.42, 12.932], [3.913, 1.186, 6.338], [8.216, 7.732, 11.399], [6.426, 3.54, 9.302], [5.392, 10.145, 11.05], [4.497, 5.826, 12.032], [9.46, 9.825, 6.12], [7.481, 4.102, 10.398], [7.665, 1.368, 7.951], [1.809, 9.397, 5.861], [7.99, 7.755, 9.777], [6.841, 5.403, 6.843], [6.835, 9.361, 7.87], [8.261, 9.252, 11.97], [0.524, 3.432, 9.78], [6.793, 7.977, 8.725], [0.389, 10.054, 5.336], [3.007, 0.001, 5.628], [6.951, 9.951, 15.724], [3.948, 2.685, 5.619], [3.412, 4.463, 8.981], [1.074, 7.456, 8.064], [0.328, 6.162, 5.299], [9.141, 1.09, 8.626], [9.542, 6.713, 6.177], [10.421, 0.216, 12.089], [3.537, 4.511, 7.392], [1.514, 0.637, 10.01], [3.814, 1.576, 10.338], [0.053, 4.978, 9.994], [3.166, 1.264, 7.784], [1.465, 8.93, 7.424], [0.49, 2.693, 11.218], [3.537, 8.103, 11.307], [2.218, 7.992, 5.099], [8.163, 1.57, 12.155], [5.277, 1.273, 10.933], [8.254, 5.712, 6.063], [2.152, 1.359, 12.647], [6.946, 0.243, 7.0], [1.064, 1.192, 11.498], [10.045, 8.833, 23.497], [3.041, 2.335, 21.928], [8.29, 4.739, 23.924], [8.293, 0.925, 22.409], [10.039, 2.338, 21.925], [4.792, 0.925, 22.412], [2.909, 7.894, 19.863], [4.432, 9.11, 19.439], [3.041, 7.583, 21.912], [1.293, 9.977, 23.929], [9.852, 8.836, 18.121], [8.296, 9.982, 23.93], [10.043, 5.056, 22.109], [6.543, 8.834, 23.501], [6.541, 10.31, 22.12], [1.294, 6.171, 22.392], [5.066, 7.05, 17.12], [8.665, 3.613, 19.882], [4.789, 9.981, 23.934], [1.096, 1.278, 20.344], [10.048, 7.584, 21.909], [3.043, 3.589, 23.51], [6.542, 3.592, 23.505], [8.29, 2.296, 23.881], [2.78, 2.295, 19.724], [10.041, 3.59, 23.507], [10.044, 10.31, 22.113], [1.121, 3.954, 14.344], [2.384, 2.134, 14.414], [6.687, 8.025, 19.846], [4.794, 2.294, 23.885], [4.874, 1.525, 20.197], [8.685, 10.246, 18.669], [1.293, 0.924, 22.407], [8.422, 5.214, 18.489], [1.271, 8.85, 19.952], [1.292, 7.535, 23.868], [10.129, 7.704, 19.737], [1.293, 4.733, 23.925], [4.557, 5.544, 18.402], [6.35, 4.383, 18.806], [6.293, 2.532, 15.043], [6.543, 5.057, 22.104], [8.295, 7.541, 23.863], [6.538, 2.336, 21.925], [3.044, 5.054, 22.111], [4.933, 0.246, 18.31], [8.293, 6.174, 22.39], [6.703, 0.0, 14.214], [4.794, 4.738, 23.926], [8.265, 6.339, 20.278], [3.042, 8.832, 23.5], [6.33, 1.891, 18.033], [6.612, 3.459, 16.671], [1.288, 2.29, 23.882], [4.926, 6.558, 20.149], [3.702, 3.684, 14.228], [5.572, 10.185, 16.516], [6.545, 7.586, 21.911], [7.415, 5.418, 16.394], [1.342, 6.251, 20.314], [2.719, 6.533, 18.315], [2.765, 6.167, 15.233], [0.925, 3.553, 19.561], [4.796, 7.54, 23.863], [8.491, 8.909, 20.267], [6.772, 2.611, 19.864], [3.042, 10.308, 22.116], [8.309, 1.196, 20.272], [9.914, 1.446, 18.358], [4.793, 6.172, 22.39], [9.631, 1.848, 16.363], [8.264, 0.253, 16.465], [9.823, 4.389, 14.121], [9.216, 4.404, 12.443], [4.174, 5.121, 15.031], [8.577, 3.438, 17.278], [3.206, 1.227, 18.163], [5.454, 6.189, 14.389], [7.444, 7.109, 18.182], [1.464, 4.416, 17.104], [10.273, 5.962, 18.434], [7.776, 3.4, 12.037], [6.691, 7.029, 16.529], [3.235, 4.191, 19.164], [4.776, 4.458, 16.59], [1.465, 5.15, 18.794], [5.526, 1.306, 14.072], [6.747, 9.758, 18.783], [1.308, 5.29, 15.611], [0.9, 1.546, 15.633], [10.207, 5.881, 15.206], [3.955, 0.966, 14.683], [10.072, 2.379, 19.963], [1.734, 6.185, 11.779], [9.034, 2.965, 14.78]]}, "structure_after_r2SCAN": {"cell_angstrom": [10.5, 10.5, 29.0], "elements": "O O Si O Si O Si O O O O Si O Si O O Si O O O O O O Si O O O O Si O O O Si Si Si O O Si O O Si O Si O O Si Si O O Si O Si Si O Si Si O O O O O O O O O O O Si O O Si Si Hf O O Hf O Hf Hf O O O O O O Hf O Hf O O O O O Hf Hf O Hf Hf O O Hf Hf O O Hf Hf Hf O O Hf O Hf O O O O O O Hf Hf O O O Hf O Hf O O O O O O O O O O O O Hf O O O Hf Hf O Ti O Ge O O O O O O Ti Ge O O Ge Ge O Ge O O O Ge O O", "tags": "111000110001001010101111110011110111101001001100010100001011100110110101222222112212222211212222122111211211212111222212121211211121111121121121111111111111111111111111", "positions_angstrom": [[6.427, 2.059, 10.04], [3.292, 5.865, 9.757], [0.484, 6.354, 10.76], [10.055, 2.446, 8.862], [4.059, 4.326, 5.912], [10.076, 6.903, 7.703], [3.293, 6.499, 11.258], [5.587, 1.759, 12.514], [9.13, 8.247, 5.825], [6.52, 6.773, 7.666], [8.006, 0.011, 5.757], [4.526, 8.974, 10.344], [5.602, 4.932, 5.846], [1.937, 6.441, 5.604], [1.06, 7.438, 9.666], [5.473, 0.71, 6.494], [5.996, 5.84, 12.8], [7.048, 4.171, 7.898], [7.063, 6.913, 12.186], [9.766, 10.467, 7.61], [8.92, 0.326, 10.007], [5.471, 7.904, 9.639], [3.636, 9.708, 9.221], [3.043, 0.71, 9.297], [4.938, 3.99, 9.474], [9.703, 6.977, 11.531], [3.003, 5.303, 5.066], [2.064, 6.485, 7.229], [8.945, 0.203, 11.617], [7.687, 8.3, 15.752], [2.13, 3.515, 9.285], [6.563, 4.327, 12.769], [3.913, 1.186, 6.338], [8.258, 7.716, 11.381], [6.501, 3.583, 9.342], [5.472, 10.115, 11.033], [4.521, 5.857, 12.103], [9.46, 9.825, 6.12], [7.634, 4.184, 10.345], [7.665, 1.368, 7.951], [1.809, 9.397, 5.861], [8.004, 7.767, 9.766], [6.841, 5.403, 6.843], [6.835, 9.361, 7.87], [8.326, 9.234, 11.964], [0.565, 3.405, 9.783], [6.793, 7.977, 8.725], [0.389, 10.054, 5.336], [3.007, 0.001, 5.628], [7.309, 9.896, 15.84], [3.948, 2.685, 5.619], [3.456, 4.449, 8.99], [1.074, 7.456, 8.064], [0.328, 6.162, 5.299], [9.141, 1.09, 8.626], [9.542, 6.713, 6.177], [10.498, 0.196, 12.091], [3.537, 4.511, 7.392], [1.608, 0.661, 10.043], [3.942, 1.573, 10.334], [0.103, 4.951, 10.006], [3.166, 1.264, 7.784], [1.465, 8.93, 7.424], [0.537, 2.676, 11.233], [3.556, 8.108, 11.306], [2.218, 7.992, 5.099], [8.261, 1.559, 12.193], [5.376, 1.249, 11.001], [8.254, 5.712, 6.063], [2.254, 1.342, 12.669], [6.946, 0.243, 7.0], [1.145, 1.188, 11.533], [10.488, 8.775, 23.634], [3.484, 2.278, 22.065], [8.733, 4.682, 24.061], [8.736, 0.868, 22.546], [10.482, 2.28, 22.062], [5.235, 0.868, 22.549], [3.346, 7.804, 19.99], [4.898, 9.02, 19.625], [3.484, 7.525, 22.049], [1.736, 9.92, 24.066], [10.259, 8.737, 18.242], [8.739, 9.924, 24.066], [10.486, 4.998, 22.246], [6.986, 8.776, 23.638], [6.984, 10.252, 22.256], [1.738, 6.113, 22.529], [5.427, 6.966, 17.217], [9.093, 3.543, 19.993], [5.232, 9.923, 24.071], [1.528, 1.214, 20.477], [10.491, 7.526, 22.046], [3.486, 3.531, 23.647], [6.985, 3.534, 23.642], [8.734, 2.238, 24.018], [3.21, 2.229, 19.867], [10.484, 3.532, 23.644], [10.487, 10.252, 22.25], [1.407, 3.853, 14.395], [2.665, 2.016, 14.454], [7.096, 7.972, 19.992], [5.237, 2.236, 24.022], [5.319, 1.438, 20.347], [9.114, 10.162, 18.799], [1.736, 0.867, 22.544], [8.806, 5.138, 18.607], [1.712, 8.76, 20.082], [1.736, 7.477, 24.004], [10.555, 7.624, 19.869], [1.736, 4.676, 24.062], [4.98, 5.46, 18.524], [6.754, 4.295, 18.94], [6.576, 2.462, 15.128], [6.986, 4.999, 22.241], [8.739, 7.483, 24.0], [6.981, 2.278, 22.062], [3.488, 4.996, 22.248], [5.352, 0.168, 18.464], [8.736, 6.116, 22.527], [7.023, -0.058, 14.334], [5.237, 4.68, 24.062], [8.691, 6.285, 20.407], [3.486, 8.774, 23.636], [6.728, 1.817, 18.163], [6.979, 3.364, 16.765], [1.732, 2.233, 24.019], [5.345, 6.473, 20.28], [3.987, 3.553, 14.381], [5.945, 10.13, 16.655], [6.988, 7.529, 22.048], [7.764, 5.349, 16.501], [1.776, 6.168, 20.446], [3.129, 6.44, 18.439], [3.064, 6.042, 15.35], [1.362, 3.48, 19.691], [5.239, 7.482, 24.0], [8.929, 8.849, 20.398], [7.203, 2.53, 19.99], [3.486, 10.25, 22.253], [8.744, 1.13, 20.409], [10.321, 1.384, 18.48], [5.236, 6.115, 22.527], [9.999, 1.772, 16.485], [8.63, 0.187, 16.568], [10.089, 4.284, 14.186], [9.279, 4.384, 12.582], [4.478, 5.0, 15.152], [8.942, 3.368, 17.389], [3.627, 1.136, 18.333], [5.696, 6.061, 14.416], [7.795, 7.023, 18.322], [1.8, 4.32, 17.212], [10.671, 5.869, 18.583], [7.895, 3.397, 11.972], [7.064, 6.968, 16.664], [3.658, 4.105, 19.262], [5.148, 4.372, 16.702], [1.869, 5.072, 18.898], [5.797, 1.21, 14.18], [7.179, 9.686, 18.905], [1.606, 5.15, 15.696], [1.253, 1.458, 15.744], [10.496, 5.737, 15.316], [4.216, 0.825, 14.746], [10.504, 2.318, 20.088], [1.766, 6.179, 11.788], [9.356, 2.865, 14.908]]}, "run_times": ["melt and quench of 2 cells with the learned potential PET-MAD, 64 runs (168 atoms): 2,478 to 6,967 s each on 4 vCPUs (AMD EPYC, Intel Xeon).", "r²SCAN relaxation, 127 runs (168 atoms): 91 to 1,007 s each on 16 vCPUs (AMD EPYC, Intel Xeon).", "HSE06 single point, 4 runs (168 atoms): 656 to 1,028 s each on 16 vCPUs (AMD EPYC, Intel Xeon)."]}